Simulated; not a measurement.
{"formula": "NiTeSe2", "space_group": "P2_1", "property": "refractive index and optical absorption", "method": {"name": "r²SCAN+rVV10 by independent particles, moved to HSE06's gap, without excitons, local fields, phonons or spin–orbit coupling", "program": "dft"}, "notes": ["The onsets share the error of HSE06's gap. In our tests on eight compounds of Cr, Fe, Co or Ni without moments, HSE06's gap was always wider than the measured one, by 0.5 to 2.3 eV, about as much as it lay above plain r²SCAN's.", "Coordinates of k are in the reciprocal axes of the conventional cell.", "The remaining notes are on the crystal's structure and ground state.", "Without spin–orbit coupling, a narrow gap in r²SCAN+rVV10 of a compound of Sb, Te, Hg or Tl can be too wide as well as too narrow."], "caution": "Some of these results are doubtful; see the notes after them.", "structure": {"cell": {"a": 4.519, "b": 6.06, "c": 7.27, "beta": 110.92}, "sites": [["Ni", "2a", 0.0899, 0, 0.3342], ["Te", "2a", 0.2104, 0.6532, 0.2095], ["Se", "2a", 0.135, 0.3494, 0.4635], ["Se", "2a", 0.3059, 0.1011, 0.097]], "relaxed_in": "r²SCAN+rVV10", "starting_structure": "a calculated one from the Alexandria database"}, "values": {"refractive_index_at_long_wavelengths": 3.84, "electronic_permittivity": 14.7, "refractive_index_at_589_nm": 5.36, "refractive_index_at_589_nm_by_polarisation": {"along a": 4.21, "perpendicular to the ab plane": 5.78, "along b": 5.92}, "birefringence_at_long_wavelengths": 0.889, "birefringence_at_589_nm": 1.713, "abbe_number": null, "onset_of_direct_absorption_at_1_per_μm_eV": 1.74, "onset_above_band_gap_eV": 0.4, "onset_of_direct_absorption_at_10_per_μm_eV": 1.97, "direct_absorption_at_589_nm_per_μm": 19, "efficiency_of_an_ideal_solar_cell_0.5_μm_thick_by_direct_absorption_percent": 21.6}, "ground_state": {"method": "r²SCAN+rVV10", "program": "dft", "energy_above_hull_meV_per_atom": 113, "magnetic_order": "none"}, "notes_on_the_results": {"notes": ["The shift to HSE06's gap, of 1.01 eV, is probably set by d or f levels. It would then be false for the other transitions, and this spectrum far from the real one.", "Every transition is moved up by 1.01 eV, which makes the least direct gap 1.61 eV, as in HSE06. The band gap in HSE06 is 1.34 eV, and without phonons nothing is absorbed between the two.", "The transition across r²SCAN+rVV10's least direct gap, at a point near k = (0, 0.22, 0.5), is weak: its Kane energy 2|p|²/m is 0.08 eV, as a mean over polarisations. The first transition at that point whose mean Kane energy is 1 eV or more lies 1.25 eV higher.", "Some polarisation reaches 1 per μm at 1.62 eV, and at 1.79 eV all of them do, a spread of 0.17 eV. The first polarisation lies at 34° from a and the last at 10° from c, 86° apart.", "Up to 9 eV, the mean ε₂, smoothed by 0.1 eV, has a peak of 24 at 2.8 eV.", "Light of 589 nm lies above the direct gap, so the index there is the real part of a complex one, which we haven't tested and which can change fast with the wavelength. The mean index doesn't rise from 656 nm to 486, where it is 5.08 and 4.99, so it has no Abbe number.", "Sunlight (AM1.5G) offers 35.1 mA/cm² above the band gap of 1.34 eV, of which a film 500 nm thick on a mirror, with no reflection at its front, absorbs 22.8 by direct transitions. With only the radiative loss of a perfect absorber with that gap, a film's efficiency would be 21.6%. That is as uncertain as the absorption near the edge.", "The shift exceeds the gap that it corrects, so the strength of the absorption near the edge is uncertain. Local fields would lower the index and the absorption most for light polarised perpendicular to its layers. In our tests on four layered semiconductors, that index less the one within the layers was 0.2 to 0.6 too high, so a large birefringence may be half the real one, and a small one many times too small or of the wrong sign. If p, d or f levels of Te form a band edge, spin–orbit coupling mixes them, which can brighten a weak or forbidden transition, though not one that parity forbids, and can shrink the spread between polarisations.", "Spin–orbit coupling, which is left out, narrows the least direct gap by 0.10 eV, and may move the onsets by as much."], "on_the_method": {"known_error": "In our test on pyrite, in which so large a shift was set by d levels, this method put the edge of absorption over 1 eV too high."}}, "run_times": {"this_property": ["HSE06 single point with band energies (8 atoms, 72 k-points, bands at 11 k-points): 34 s on 16 vCPUs (AMD EPYC).", "r²SCAN+rVV10 single point with independent-particle optics (8 atoms, 180 k-points, 111 bands, k·p interpolation between the k-points): 88 s on 4 vCPUs (AMD EPYC).", "r²SCAN+rVV10 single point with independent-particle optics (8 atoms, 180 k-points, 1 k-point for the optics, 23 empty bands): 56 s on 4 vCPUs (AMD EPYC).", "Together these used 19 vCPU-minutes."]}}